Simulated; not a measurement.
{"material": "amorphous Sb₄₂Te₅₈", "family": "selector and phase-change alloys", "design": {"base": "Sb", "second": "Te", "second_percent": 58, "third": null, "third_percent": 0, "fourth": null, "fourth_percent": 0}, "nominal_atomic_percent": {"Sb": 42.0, "Te": 58.0}, "method": "One cell of this glass, which learned potentials quenched from the melt and DFT then relaxed. One cell's values scatter about the glass's. The melts were cooled under a load, which was chosen to bring six trial glasses near their measured densities. So fast a quench leaves more disorder than a real glass has, and the composition may really crystallise or unmix. VASP then calculated the cells in r²SCAN+rVV10 at one k-point, without spin. A cell counts as relaxed if no force is over 0.15 eV/Å. A learned potential proposes how the ions follow a strain or a field, and directions in which it slides are pinned. That can leave one cell's modulus a fifth too high. The moduli are Voigt's averages, an upper bound. Neighbours are counted within 0.4 Å of the sum of their covalent radii but not across four-membered rings, and their means are over the atoms. The mean bond length averages each kind of bond's median. The formation energy is from the elements' crystals and molecules, whose runs had their own cutoff and k-meshes, with no correction. The electrons' responses are plain r²SCAN's. The spectrum is of independent electrons on a finer mesh, with the empty bands raised by HSE06's shift. Tauc's line is fitted where α is 100,000 to 400,000 per cm. The index is at 1550 nm, from that spectrum alone. The index leaves out the defects' absorption, below the Tauc gap or under 0.25 eV in r²SCAN. A nearly gapless cell's index can be a fifth from the others'.", "check_against_measurements": {"summary": "Against measurements on chalcogenide films and glasses, this method's mean error, and its root-mean-square error in a change, were: density 3% low and 4% (32 cases, and 1 with no value); Young's modulus 14% low and 20% (32 cases); index 7% high and 11% (18 cases); dielectric constant κ 4% high and 24% (8 cases, and 2 with no value); Tauc gap 22% low and 29% (27 cases). Over amorphous materials of all sorts, they were 1% high and 2% for 50 bond lengths, and 1% high and 13% for 53 coordination numbers. Between like materials the Tauc gap did no better than predicting no change. There were too few cases to judge dielectric constant κ. No formation energy or thermal conductivity was compared.", "properties": {"density": {"bar": "met", "least_change_taken_as_resolved": "10%"}, "Young's modulus": {"bar": "missed, with an error in a change of 20%, against a bar of 13% and 44% for predicting no change", "least_change_taken_as_resolved": "22%"}, "refractive index": {"bar": "missed, with an error in a change of 11%, against a bar of 3.5% and 22% for predicting no change", "least_change_taken_as_resolved": "13%"}, "mean bond length": {"bar": "missed, with an error in a change of 2.7% among films, against a bar of 2% and 22% for predicting no change", "least_change_taken_as_resolved": "4%"}, "mean coordination number": {"bar": "missed, with an error in a change of 13% (15% among films), against a bar of 10% and 69% for predicting no change", "least_change_taken_as_resolved": "17%"}}, "failed": {"Tauc gap, between like materials": "an error in a change of 29%, against a bar of 9% and 24% for predicting no change"}}, "atoms_in_the_cell": {"Sb": 42, "Te": 58}, "density_g_per_cm3": 5.859, "youngs_modulus_gpa": 19.674, "mean_coordination": 2.58, "mean_bond_length_angstrom": 2.879, "formation_energy_ev_per_atom": 0.014, "refractive_index": 4.944, "tauc_gap_ev": 0.615, "bulk_modulus_gpa": 16.362, "shear_modulus_gpa": 7.569, "hse06_gap_between_levels_at_gamma_ev": 0.822, "failures": ["It gave no response to a field. The electrons didn't reach self-consistency."], "structure_from_the_learned_potential": {"cubic_cell_side_angstrom": 14.991, "positions_angstrom": {"Sb": [[1.837, 13.872, 13.676], [10.172, 7.818, 4.162], [1.484, 1.633, 13.087], [4.923, 3.917, 13.662], [2.962, 11.417, 9.868], [13.634, 10.158, 5.911], [13.82, 10.55, 12.306], [4.607, 6.924, 9.951], [10.862, 13.767, 6.078], [13.592, 1.771, 4.759], [14.674, 2.264, 0.366], [5.406, 3.102, 2.628], [8.603, 12.881, 12.533], [4.436, 10.071, 1.109], [12.703, 13.194, 0.423], [10.235, 7.631, 10.198], [0.568, 7.299, 14.212], [10.564, 2.649, 1.654], [3.884, 14.658, 0.557], [7.234, 6.669, 1.236], [2.828, 1.717, 6.519], [6.217, 6.106, 5.618], [7.314, 1.027, 10.431], [3.584, 2.978, 10.188], [7.149, 12.558, 2.346], [2.496, 13.92, 3.079], [5.888, 14.184, 7.294], [11.655, 12.673, 9.836], [8.091, 1.029, 4.393], [1.735, 7.491, 10.121], [13.954, 4.372, 11.235], [12.658, 7.158, 13.901], [14.488, 6.407, 4.803], [2.953, 7.17, 2.325], [7.392, 10.039, 9.501], [11.607, 1.74, 8.863], [10.133, 9.69, 0.52], [8.606, 4.371, 7.876], [0.753, 13.278, 9.386], [4.188, 13.63, 11.95], [9.305, 4.119, 12.35], [4.317, 7.838, 7.221]], "Te": [[8.274, 4.017, 3.645], [5.402, 9.235, 11.317], [3.449, 0.195, 9.607], [6.827, 8.134, 3.777], [0.651, 5.738, 1.582], [1.605, 10.414, 0.805], [5.96, 0.591, 13.023], [1.731, 5.789, 7.69], [3.904, 5.099, 4.122], [10.416, 4.479, 5.581], [9.759, 12.745, 0.166], [13.633, 7.177, 7.449], [12.88, 12.515, 4.504], [13.873, 11.036, 9.078], [12.435, 4.328, 13.69], [4.7, 11.623, 3.477], [9.936, 11.755, 7.792], [12.809, 3.831, 2.906], [14.934, 14.933, 1.995], [11.365, 8.916, 7.077], [10.826, 4.838, 9.66], [6.778, 12.903, 9.758], [3.192, 2.748, 0.751], [12.164, 1.069, 14.617], [9.804, 0.356, 11.681], [13.344, 10.133, 0.133], [7.728, 13.085, 5.249], [6.093, 10.075, 6.964], [1.836, 9.544, 8.062], [1.726, 10.104, 12.245], [3.839, 12.208, 6.865], [9.086, 1.229, 7.645], [5.454, 12.269, 14.642], [14.369, 1.492, 11.141], [1.176, 3.034, 4.561], [8.082, 7.249, 8.089], [7.048, 0.397, 1.768], [12.926, 3.518, 7.014], [4.778, 1.003, 4.536], [1.054, 11.447, 3.3], [10.244, 6.701, 1.489], [1.684, 8.174, 4.751], [6.975, 3.909, 10.705], [13.198, 7.606, 11.17], [4.895, 3.425, 7.693], [13.057, 14.629, 7.685], [8.938, 6.895, 12.611], [7.529, 3.618, 14.762], [13.486, 13.418, 12.706], [12.978, 8.446, 3.537], [1.425, 5.167, 12.506], [9.935, 10.509, 3.208], [4.507, 6.589, 14.543], [0.969, 3.372, 8.942], [10.687, 0.392, 3.339], [1.274, 13.588, 6.585], [7.338, 9.262, 0.035], [10.367, 10.753, 11.674]]}}, "structure_relaxed_by_dft": {"cubic_cell_side_angstrom": 15.251, "positions_angstrom": {"Sb": [[1.88, 14.139, 13.942], [10.245, 7.973, 4.304], [1.459, 1.67, 13.425], [5.03, 4.062, 13.925], [2.855, 11.572, 10.174], [13.817, 10.432, 5.842], [14.128, 10.877, 12.735], [4.712, 7.07, 9.948], [11.009, 14.02, 6.163], [13.902, 1.784, 4.861], [14.86, 2.19, 0.43], [5.374, 3.375, 2.744], [8.71, 13.062, 12.854], [4.854, 10.293, 1.588], [12.916, 13.35, 0.48], [10.58, 7.507, 10.355], [0.533, 7.425, 14.406], [10.829, 2.634, 1.648], [3.992, 14.886, 0.533], [7.374, 6.664, 1.347], [2.8, 1.737, 6.412], [6.405, 6.219, 5.947], [7.462, 0.948, 10.619], [3.665, 3.005, 10.251], [7.252, 12.981, 2.291], [2.524, 14.161, 3.058], [6.073, 14.351, 7.421], [11.764, 12.912, 10.028], [8.218, 1.105, 4.451], [1.826, 7.622, 10.107], [14.318, 4.472, 11.422], [12.834, 7.268, 14.017], [14.569, 6.581, 4.882], [2.896, 7.373, 2.489], [7.559, 10.258, 9.472], [11.882, 1.672, 8.943], [10.211, 9.76, 0.589], [8.877, 4.475, 7.864], [0.651, 13.525, 9.7], [4.187, 13.984, 12.144], [9.424, 4.09, 12.535], [4.432, 7.992, 7.204]], "Te": [[8.446, 4.019, 3.611], [5.535, 9.418, 11.266], [3.518, 0.202, 9.801], [6.999, 8.129, 3.928], [0.629, 5.944, 1.543], [2.014, 10.347, 1.071], [5.956, 0.645, 13.21], [1.849, 5.895, 7.778], [3.907, 5.23, 4.277], [10.611, 4.375, 5.545], [9.829, 12.919, 0.222], [13.771, 7.338, 7.517], [13.036, 12.742, 4.469], [14.057, 11.303, 9.488], [12.684, 4.506, 13.83], [4.788, 12.17, 3.671], [10.139, 11.938, 7.87], [13.029, 3.802, 3.027], [15.099, 15.078, 1.978], [11.643, 9.238, 7.228], [11.038, 4.749, 9.766], [6.84, 13.037, 9.859], [3.342, 2.777, 0.694], [12.331, 1.179, 14.805], [9.858, 0.332, 12.049], [14.002, 10.706, 0.409], [7.869, 13.388, 5.366], [6.19, 10.249, 6.983], [1.781, 9.805, 8.25], [1.721, 10.373, 12.539], [3.864, 12.437, 7.123], [9.333, 1.117, 7.869], [5.607, 12.4, 15.066], [14.685, 1.622, 11.376], [1.14, 3.229, 4.616], [8.466, 7.314, 7.823], [7.138, 0.542, 1.839], [13.171, 3.501, 7.093], [4.717, 1.099, 4.377], [1.213, 11.601, 3.392], [10.416, 6.855, 1.636], [1.536, 8.339, 4.831], [7.168, 3.815, 10.819], [13.319, 7.806, 11.3], [4.858, 3.292, 7.681], [13.266, 14.789, 7.74], [9.185, 6.912, 12.749], [7.677, 3.703, 14.942], [13.581, 13.689, 13.003], [13.09, 8.628, 3.617], [1.473, 5.333, 12.74], [9.856, 10.619, 3.255], [4.663, 6.654, 14.998], [1.057, 3.498, 9.087], [10.806, 0.419, 3.392], [1.298, 13.679, 6.924], [7.54, 9.105, 15.084], [10.483, 11.041, 11.87]]}}, "run_times": ["melt and quench on a learned NEP in LAMMPS, and an anneal on PET-MAD-S 1.6, 6 runs (100 atoms): 1,102 to 1,599 s each on 4 vCPUs (AMD EPYC).", "r²SCAN+rVV10 relaxation in VASP, 6 runs (100 atoms): 582 to 2,059 s each on 16 vCPUs (AMD EPYC, Intel Xeon).", "r²SCAN response to a field in VASP, with no result, 3 runs: 116 to 14,755 s each on 16 vCPUs (AMD EPYC).", "r²SCAN+rVV10 elastic constants in VASP, 6 runs (100 atoms): 936 to 1,760 s each on 16 vCPUs (AMD EPYC, Intel Xeon).", "HSE06 levels in VASP, 4 runs (100 atoms): 153 to 319 s each on 16 vCPUs (AMD EPYC).", "r²SCAN optical spectrum in VASP, 4 runs (100 atoms): 553 to 1,247 s each on 16 vCPUs (AMD EPYC).", "r²SCAN response to a field in VASP (100 atoms): 6,305 s on 16 vCPUs (AMD EPYC)."]}